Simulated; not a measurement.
{"material": "amorphous Be₀.₇Zr₀.₃O₁.₃ on GaN", "family": "amorphous insulators on GaN and silicon carbide", "design": {"channel": "GaN", "host": "Be", "guest": "Zr", "share": 0.3, "nitrogen": 0}, "what": "one cell of amorphous Be₀.₇Zr₀.₃O₁.₃", "formula": "Be38Zr16O70", "method": "Quenched from the melt with the learned potential PET-MAD, which also gave the vibrations, and relaxed with its cell in r²SCAN (our DFT code). The gap with vibrations is from one snapshot, so its difference from the gap at rest is noisy. A gap is at Γ. It passes over one filled level for every 20 anions, and up to as many empty ones that are spread over fewer than ten atoms. The optical permittivity is from r²SCAN in VASP.", "check_against_measurements": {"summary": "Barriers for holes were compared with 18 photoemission values from three groups, mostly of simple oxides on GaN. A change of insulator within one group's values was 0.63 eV off, against 1.03 eV for predicting no change, but among the metal oxides alone it was hardly better than predicting no change. Barriers for electrons failed the same check (1.6 eV off, no better than no change), and oxynitrides, the interface's own dipole and the other properties are unchecked.", "properties": {"barrier for holes": {"bar": "missed, with an error in a change of 0.63 eV, where 0.5 was allowed and predicting no change gives 1.03", "least_change_taken_as_resolved": "0.65 eV"}}, "failed": {"barrier for electrons": "an error in a change of 1.63 eV, against a bar of 0.50 and 1.60 for predicting no change"}}, "known_limit": "Against 12 measured cases on GaN and SiC, ten of this method's conduction edges were within about 0.8 eV, as often high as low. MgO's was about 3 eV too low, and that of an oxide of Al and Ti 1.5 eV too high. So a change in the barrier for electrons between insulators was no better than predicting none.", "caveats": ["By our own rule, a cell is partly crystallised if its cations' strongest Bragg peak is over half a perfect crystal's. Glassy ones have 0.15 to 0.4 of it, and some lie between.", "The hybrid's gaps of these glasses can miss those of real films by about 2 eV either way. Silica's is 9.9 eV against a measured 8.9 (Afanas'ev and Stesmans, 2000), and MgO's barriers on GaN are 2.3 eV for holes and 0.1 for electrons, against a measured 1.2 and 2.8 (Supardan and colleagues, 2019)."], "quench_ps": 14.7, "partly_crystallised": false, "density_g_cm3": 3.71, "optical_permittivity_zz": 3.386, "gap_ev": {"r2scan": 4.348, "hse06": 5.473, "dielectric_dependent_pbe0": 6.683, "dielectric_dependent_pbe0_with_vibrations": 6.212}, "cations": {"Be": {"anions_around": 3.605, "median_bond_angstrom": 1.603}, "Zr": {"anions_around": 6.25, "median_bond_angstrom": 2.107}}, "largest_force_left_ev_angstrom": 0.025, "structure_from_learned_potential": {"lattice_angstrom": [[10.951, 0.0, 0.0], [0.0, 10.951, 0.0], [0.0, 0.0, 10.951]], "sites_fractional": [["Zr", 0.3926, 0.963, 0.3999], ["O", 0.272, 0.5669, 0.0679], ["Zr", 0.0036, 0.548, 0.3766], ["O", 0.4713, 0.6851, 0.1876], ["Be", 0.1665, 0.2864, 0.8856], ["O", 0.0375, 0.9437, 0.9156], ["O", 0.8806, 0.3795, 0.6513], ["Be", 0.8689, 0.3434, 0.503], ["Be", 0.6849, 0.1526, 0.7674], ["O", 0.9346, 0.7208, 0.3496], ["O", 0.4818, 0.1448, 0.9066], ["O", 0.6495, 0.0691, 0.6627], ["Be", 0.3072, 0.215, 0.1987], ["Be", 0.917, 0.693, 0.6163], ["O", 0.848, 0.8191, 0.9512], ["Be", 0.3011, 0.8548, 0.9208], ["O", 0.0518, 0.1257, 0.4122], ["Zr", 0.4553, 0.5901, 0.0086], ["O", 0.8031, 0.9958, 0.1269], ["Be", 0.409, 0.7574, 0.5451], ["O", 0.5756, 0.9743, 0.051], ["O", 0.7286, 0.8362, 0.735], ["O", 0.8224, 0.4278, 0.9492], ["Be", 0.1037, 0.5169, 0.8721], ["O", 0.5282, 0.7429, 0.6496], ["O", 0.7894, 0.3789, 0.1718], ["Be", 0.4714, 0.0286, 0.1409], ["Zr", 0.0705, 0.4327, 0.6439], ["O", 0.4366, 0.1571, 0.1886], ["O", 0.4153, 0.4024, 0.0286], ["O", 0.6584, 0.8729, 0.4996], ["Be", 0.363, 0.079, 0.8576], ["Be", 0.871, 0.5653, 0.9392], ["O", 0.9027, 0.0116, 0.5754], ["O", 0.6995, 0.7897, 0.1781], ["O", 0.8062, 0.9614, 0.348], ["Be", 0.1272, 0.1215, 0.7129], ["Be", 0.4257, 0.6628, 0.3217], ["O", 0.2809, 0.9984, 0.941], ["O", 0.3129, 0.83, 0.7722], ["Be", 0.1959, 0.6935, 0.0759], ["O", 0.1344, 0.2395, 0.6264], ["Zr", 0.1689, 0.2631, 0.3985], ["Zr", 0.7614, 0.7822, 0.3738], ["O", 0.1141, 0.1533, 0.8511], ["Zr", 0.015, 0.761, 0.8677], ["Be", 0.271, 0.9487, 0.6773], ["O", 0.0135, 0.3721, 0.4521], ["Be", 0.9763, 0.6037, 0.1098], ["O", 0.64, 0.7342, 0.952], ["Be", 0.54, 0.8388, 0.9487], ["O", 0.329, 0.0869, 0.7188], ["Be", 0.3956, 0.8074, 0.1487], ["Be", 0.7585, 0.7383, 0.0459], ["O", 0.3939, 0.5353, 0.3686], ["O", 0.298, 0.3026, 0.8246], ["O", 0.3244, 0.1777, 0.4617], ["O", 0.025, 0.9575, 0.2359], ["O", 0.4139, 0.7951, 0.9987], ["Be", 0.6713, 0.7839, 0.6167], ["Be", 0.9416, 0.1184, 0.4949], ["O", 0.3738, 0.6061, 0.8352], ["O", 0.0568, 0.7133, 0.1321], ["O", 0.6561, 0.6257, 0.3371], ["O", 0.7846, 0.6917, 0.5502], ["Be", 0.4028, 0.4123, 0.308], ["Zr", 0.6751, 0.4407, 0.2919], ["O", 0.829, 0.614, 0.0734], ["O", 0.9799, 0.7989, 0.689], ["O", 0.6536, 0.5154, 0.6262], ["Zr", 0.3243, 0.2523, 0.6333], ["Zr", 0.8797, 0.0258, 0.9675], ["O", 0.1605, 0.3389, 0.0309], ["Be", 0.449, 0.8544, 0.7191], ["Be", 0.5748, 0.0393, 0.9229], ["Be", 0.2728, 0.4225, 0.0901], ["O", 0.5731, 0.4958, 0.8597], ["O", 0.1368, 0.6051, 0.7694], ["O", 0.4568, 0.372, 0.676], ["O", 0.1295, 0.9865, 0.6659], ["Zr", 0.748, 0.4401, 0.7689], ["O", 0.7204, 0.0565, 0.8708], ["O", 0.8316, 0.6253, 0.8155], ["Be", 0.1183, 0.0452, 0.307], ["Be", 0.742, 0.557, 0.5271], ["O", 0.2337, 0.4197, 0.5262], ["Be", 0.6823, 0.9237, 0.1295], ["Be", 0.5092, 0.1948, 0.3056], ["O", 0.5565, 0.0926, 0.3919], ["O", 0.4231, 0.7758, 0.4046], ["O", 0.1905, 0.7537, 0.9362], ["Zr", 0.9769, 0.356, 0.053], ["O", 0.3411, 0.6306, 0.578], ["O", 0.8257, 0.2071, 0.476], ["O", 0.1906, 0.1545, 0.2427], ["O", 0.9326, 0.1851, 0.0346], ["O", 0.5314, 0.9249, 0.8262], ["O", 0.6208, 0.5323, 0.1252], ["O", 0.2928, 0.3542, 0.2409], ["O", 0.002, 0.4823, 0.1963], ["Be", 0.6616, 0.9551, 0.7583], ["Be", 0.7486, 0.7518, 0.8463], ["Be", 0.8897, 0.9818, 0.2387], ["O", 0.3813, 0.9046, 0.5827], ["Be", 0.2843, 0.5535, 0.4671], ["O", 0.2584, 0.7827, 0.1745], ["O", 0.4357, 0.9252, 0.2231], ["O", 0.0134, 0.5676, 0.9663], ["O", 0.6619, 0.2827, 0.7989], ["O", 0.5276, 0.3357, 0.3227], ["O", 0.2137, 0.9439, 0.3691], ["O", 0.7982, 0.4609, 0.4349], ["Be", 0.1489, 0.0327, 0.9117], ["Be", 0.2567, 0.6898, 0.8086], ["O", 0.9925, 0.5833, 0.5664], ["Zr", 0.7131, 0.0539, 0.4911], ["Be", 0.002, 0.9327, 0.6366], ["Zr", 0.4747, 0.3277, 0.8724], ["Be", 0.7504, 0.4845, 0.0747], ["Be", 0.6119, 0.6663, 0.2008], ["Zr", 0.1203, 0.7982, 0.2856], ["Zr", 0.4748, 0.5616, 0.6869], ["O", 0.1652, 0.6271, 0.3832], ["O", 0.0696, 0.3883, 0.8278]]}, "structure_after_r2scan": {"lattice_angstrom": [[10.869, 0.184, -0.08], [0.184, 10.928, -0.058], [-0.08, -0.058, 11.014]], "sites_fractional": [["Zr", 0.3955, 0.9632, 0.4025], ["O", 0.2737, 0.5678, 0.0662], ["Zr", 0.0074, 0.549, 0.3745], ["O", 0.4715, 0.6828, 0.1873], ["Be", 0.1711, 0.289, 0.8812], ["O", 0.0343, 0.9483, 0.9115], ["O", 0.8833, 0.3819, 0.6496], ["Be", 0.8684, 0.3446, 0.5017], ["Be", 0.6825, 0.1501, 0.7703], ["O", 0.9328, 0.7221, 0.3523], ["O", 0.4781, 0.1464, 0.9005], ["O", 0.6434, 0.0695, 0.6645], ["Be", 0.2949, 0.2173, 0.1945], ["Be", 0.918, 0.6954, 0.6129], ["O", 0.8494, 0.8191, 0.9555], ["Be", 0.2993, 0.8554, 0.9212], ["O", 0.0497, 0.1244, 0.416], ["Zr", 0.4575, 0.5898, 0.0093], ["O", 0.7953, 0.9988, 0.1308], ["Be", 0.4092, 0.7553, 0.5439], ["O", 0.5692, 0.9742, 0.0499], ["O", 0.7272, 0.8353, 0.7365], ["O", 0.8306, 0.4275, 0.9524], ["Be", 0.1059, 0.5184, 0.8723], ["O", 0.5288, 0.7414, 0.6507], ["O", 0.7972, 0.3797, 0.1748], ["Be", 0.4631, 0.0252, 0.1406], ["Zr", 0.0708, 0.4326, 0.645], ["O", 0.4256, 0.1539, 0.1874], ["O", 0.4212, 0.4018, 0.0282], ["O", 0.6545, 0.8755, 0.5026], ["Be", 0.3591, 0.0781, 0.8553], ["Be", 0.8752, 0.5656, 0.9417], ["O", 0.8985, 0.0114, 0.575], ["O", 0.6976, 0.7904, 0.1778], ["O", 0.7996, 0.9598, 0.3498], ["Be", 0.1458, 0.1213, 0.7117], ["Be", 0.4323, 0.6599, 0.3224], ["O", 0.2803, 0.9996, 0.9409], ["O", 0.3103, 0.8281, 0.7725], ["Be", 0.196, 0.6954, 0.0774], ["O", 0.1389, 0.2418, 0.6232], ["Zr", 0.166, 0.2593, 0.4016], ["Zr", 0.756, 0.7817, 0.3753], ["O", 0.1196, 0.1581, 0.848], ["Zr", 0.0141, 0.762, 0.867], ["Be", 0.2667, 0.9445, 0.6756], ["O", 0.012, 0.3729, 0.4503], ["Be", 0.9822, 0.6029, 0.1097], ["O", 0.6417, 0.736, 0.9516], ["Be", 0.5377, 0.8402, 0.9501], ["O", 0.3174, 0.0887, 0.7181], ["Be", 0.3957, 0.8069, 0.1501], ["Be", 0.7597, 0.7389, 0.0471], ["O", 0.3979, 0.533, 0.3661], ["O", 0.3001, 0.3121, 0.8163], ["O", 0.3271, 0.1711, 0.4612], ["O", 0.0194, 0.9587, 0.2383], ["O", 0.4135, 0.7951, 0.9997], ["Be", 0.6702, 0.7836, 0.6172], ["Be", 0.9397, 0.1179, 0.4974], ["O", 0.3749, 0.605, 0.8356], ["O", 0.058, 0.713, 0.1371], ["O", 0.6557, 0.626, 0.333], ["O", 0.7825, 0.6906, 0.5511], ["Be", 0.4028, 0.4095, 0.3041], ["Zr", 0.6755, 0.4387, 0.2896], ["O", 0.8328, 0.6141, 0.0753], ["O", 0.9779, 0.7999, 0.6886], ["O", 0.6567, 0.5148, 0.6296], ["Zr", 0.3297, 0.2561, 0.6292], ["Zr", 0.8754, 0.0242, 0.974], ["O", 0.1698, 0.3365, 0.0273], ["Be", 0.4461, 0.8516, 0.7198], ["Be", 0.5711, 0.0392, 0.9234], ["Be", 0.2775, 0.4234, 0.0878], ["O", 0.5773, 0.4951, 0.8604], ["O", 0.1372, 0.6054, 0.7702], ["O", 0.4629, 0.3718, 0.6733], ["O", 0.1265, 0.986, 0.6643], ["Zr", 0.7518, 0.4385, 0.7731], ["O", 0.7154, 0.0532, 0.8731], ["O", 0.831, 0.6231, 0.8186], ["Be", 0.1134, 0.047, 0.3056], ["Be", 0.7437, 0.555, 0.5316], ["O", 0.2375, 0.4176, 0.5241], ["Be", 0.6767, 0.9255, 0.1334], ["Be", 0.5047, 0.192, 0.3011], ["O", 0.554, 0.0916, 0.3897], ["O", 0.4266, 0.7729, 0.4059], ["O", 0.1897, 0.7562, 0.9375], ["Zr", 0.9848, 0.3502, 0.0551], ["O", 0.3431, 0.6294, 0.5752], ["O", 0.8226, 0.209, 0.4771], ["O", 0.1778, 0.1599, 0.2409], ["O", 0.9381, 0.1808, 0.0363], ["O", 0.5261, 0.925, 0.8261], ["O", 0.6257, 0.5327, 0.1215], ["O", 0.2901, 0.3557, 0.2394], ["O", 0.0099, 0.4811, 0.1948], ["Be", 0.6562, 0.9545, 0.759], ["Be", 0.7469, 0.7505, 0.8471], ["Be", 0.8822, 0.9819, 0.2426], ["O", 0.3771, 0.9023, 0.5836], ["Be", 0.2873, 0.5521, 0.4645], ["O", 0.2581, 0.7859, 0.1741], ["O", 0.4399, 0.9223, 0.2257], ["O", 0.018, 0.5734, 0.9664], ["O", 0.6682, 0.2816, 0.8024], ["O", 0.53, 0.3314, 0.3139], ["O", 0.2164, 0.9471, 0.3642], ["O", 0.7949, 0.4606, 0.4356], ["Be", 0.1455, 0.0372, 0.9115], ["Be", 0.2556, 0.6889, 0.81], ["O", 0.995, 0.5845, 0.5641], ["Zr", 0.7118, 0.0557, 0.4941], ["Be", 0.9995, 0.9338, 0.6396], ["Zr", 0.4778, 0.3295, 0.8707], ["Be", 0.7585, 0.485, 0.0777], ["Be", 0.6143, 0.6663, 0.1981], ["Zr", 0.1221, 0.7999, 0.2875], ["Zr", 0.477, 0.5618, 0.6878], ["O", 0.1676, 0.6267, 0.3832], ["O", 0.0687, 0.3914, 0.8276]]}, "run_times": ["r²SCAN and HSE06 on the channel's crystal in our DFT code (4 atoms): 11 s on 16 vCPUs (Intel Xeon).", "melt, quench and vibrations of the glass with PET-MAD, 6 runs (124 atoms): 2,640 to 2,899 s each on 4 vCPUs (AMD EPYC).", "r²SCAN relaxation of the glass in our DFT code, 6 runs (124 atoms): 126 to 358 s each on 16 vCPUs (AMD EPYC, Intel Xeon).", "levels of the glass in our DFT code, once with HSE06 and twice with dielectric-dependent PBE0, 6 runs (124 atoms): 159 to 272 s each on 16 vCPUs (AMD EPYC, Intel Xeon).", "melt and quench of the insulator on the channel with PET-MAD, 10 runs (308 atoms): 1,597 to 2,443 s each on 16 vCPUs (AMD EPYC).", "r²SCAN relaxation of the stack in our DFT code, 10 runs (398 atoms): 273 to 1,484 s each on 16 vCPUs (AMD EPYC, Intel Xeon)."]}